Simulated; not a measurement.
{"material": "amorphous Sc₀.₆La₀.₄O₁.₅ on 4H-SiC", "family": "amorphous insulators on GaN and silicon carbide", "design": {"channel": "4H-SiC", "host": "Sc", "guest": "La", "share": 0.4, "nitrogen": 0}, "what": "one cell of amorphous Sc₀.₆La₀.₄O₁.₅", "formula": "La16Sc24O60", "method": "Quenched from the melt with the learned potential PET-MAD, which also gave the vibrations, and relaxed with its cell in r²SCAN (our DFT code). The gap with vibrations is from one snapshot, so its difference from the gap at rest is noisy. A gap is at Γ. It passes over one filled level for every 20 anions, and up to as many empty ones that are spread over fewer than ten atoms. The optical permittivity is from r²SCAN in VASP.", "check_against_measurements": {"summary": "Barriers for holes were compared with 18 photoemission values from three groups, mostly of simple oxides on GaN. A change of insulator within one group's values was 0.63 eV off, against 1.03 eV for predicting no change, but among the metal oxides alone it was hardly better than predicting no change. Barriers for electrons failed the same check (1.6 eV off, no better than no change), and oxynitrides, the interface's own dipole and the other properties are unchecked.", "properties": {"barrier for holes": {"bar": "missed, with an error in a change of 0.63 eV, where 0.5 was allowed and predicting no change gives 1.03", "least_change_taken_as_resolved": "0.65 eV"}}, "failed": {"barrier for electrons": "an error in a change of 1.63 eV, against a bar of 0.50 and 1.60 for predicting no change"}}, "known_limit": "Against 12 measured cases on GaN and SiC, ten of this method's conduction edges were within about 0.8 eV, as often high as low. MgO's was about 3 eV too low, and that of an oxide of Al and Ti 1.5 eV too high. So a change in the barrier for electrons between insulators was no better than predicting none.", "caveats": ["By our own rule, a cell is partly crystallised if its cations' strongest Bragg peak is over half a perfect crystal's. Glassy ones have 0.15 to 0.4 of it, and some lie between.", "The hybrid's gaps of these glasses can miss those of real films by about 2 eV either way. Silica's is 9.9 eV against a measured 8.9 (Afanas'ev and Stesmans, 2000), and MgO's barriers on GaN are 2.3 eV for holes and 0.1 for electrons, against a measured 1.2 and 2.8 (Supardan and colleagues, 2019)."], "quench_ps": 14.4, "partly_crystallised": false, "density_g_cm3": 4.857, "optical_permittivity_zz": 4.271, "gap_ev": {"r2scan": 4.06, "hse06": 5.117, "dielectric_dependent_pbe0": 5.723, "dielectric_dependent_pbe0_with_vibrations": 5.258}, "cations": {"La": {"anions_around": 6.875, "median_bond_angstrom": 2.497}, "Sc": {"anions_around": 5.542, "median_bond_angstrom": 2.095}}, "largest_force_left_ev_angstrom": 0.035, "structure_from_learned_potential": {"lattice_angstrom": [[11.408, 0.0, 0.0], [0.0, 11.408, 0.0], [0.0, 0.0, 11.408]], "sites_fractional": [["La", 0.5081, 0.0859, 0.5852], ["O", 0.9856, 0.5505, 0.5253], ["O", 0.6072, 0.9445, 0.4838], ["Sc", 0.6697, 0.3904, 0.6248], ["La", 0.3228, 0.8312, 0.615], ["Sc", 0.5578, 0.6172, 0.5095], ["Sc", 0.5105, 0.406, 0.2465], ["Sc", 0.3236, 0.6025, 0.3207], ["O", 0.7604, 0.3027, 0.0256], ["O", 0.2214, 0.6533, 0.6719], ["O", 0.0697, 0.7259, 0.996], ["Sc", 0.691, 0.8726, 0.0455], ["O", 0.1192, 0.8092, 0.5357], ["Sc", 0.4174, 0.2154, 0.9935], ["O", 0.598, 0.5211, 0.146], ["Sc", 0.8829, 0.7118, 0.9208], ["Sc", 0.9858, 0.8847, 0.6333], ["O", 0.8422, 0.0004, 0.6269], ["La", 0.9379, 0.4326, 0.6965], ["Sc", 0.9876, 0.7316, 0.1586], ["O", 0.4719, 0.5052, 0.393], ["O", 0.6652, 0.2066, 0.6287], ["Sc", 0.2731, 0.4973, 0.0549], ["O", 0.4765, 0.8194, 0.9775], ["Sc", 0.9721, 0.9885, 0.0406], ["La", 0.1064, 0.4295, 0.3084], ["O", 0.749, 0.3798, 0.7758], ["O", 0.6275, 0.033, 0.9904], ["Sc", 0.027, 0.1433, 0.8138], ["La", 0.7002, 0.1581, 0.1666], ["La", 0.2569, 0.8638, 0.0532], ["O", 0.1177, 0.0289, 0.9516], ["Sc", 0.8322, 0.1644, 0.5655], ["O", 0.3404, 0.671, 0.1454], ["La", 0.1723, 0.8816, 0.3539], ["La", 0.1664, 0.1442, 0.5587], ["O", 0.2894, 0.3309, 0.9858], ["La", 0.5206, 0.8588, 0.3165], ["O", 0.2495, 0.8275, 0.8419], ["O", 0.6766, 0.9666, 0.2273], ["La", 0.386, 0.5669, 0.7634], ["O", 0.3375, 0.9573, 0.2296], ["O", 0.8253, 0.154, 0.3892], ["O", 0.8191, 0.3518, 0.5346], ["O", 0.6203, 0.7539, 0.1538], ["Sc", 0.134, 0.6334, 0.5158], ["Sc", 0.8001, 0.3484, 0.3614], ["O", 0.716, 0.5695, 0.5838], ["O", 0.2111, 0.5356, 0.8848], ["O", 0.5077, 0.4646, 0.6214], ["O", 0.9738, 0.7751, 0.7726], ["O", 0.5426, 0.2729, 0.8916], ["Sc", 0.1294, 0.6982, 0.8321], ["O", 0.2409, 0.499, 0.4549], ["O", 0.655, 0.7056, 0.3913], ["Sc", 0.3704, 0.4021, 0.5263], ["La", 0.7164, 0.1575, 0.8395], ["O", 0.105, 0.0028, 0.6966], ["O", 0.8059, 0.5166, 0.3316], ["O", 0.915, 0.5469, 0.8627], ["O", 0.0805, 0.8882, 0.1708], ["O", 0.4523, 0.5374, 0.9548], ["O", 0.3764, 0.7406, 0.4201], ["O", 0.8564, 0.6101, 0.088], ["O", 0.3031, 0.0066, 0.4778], ["O", 0.9066, 0.083, 0.1683], ["Sc", 0.4943, 0.6677, 0.0646], ["O", 0.2091, 0.1845, 0.7717], ["La", 0.9433, 0.4214, 0.0269], ["La", 0.699, 0.825, 0.6813], ["O", 0.8918, 0.0829, 0.9056], ["La", 0.6437, 0.44, 0.9459], ["O", 0.8537, 0.7908, 0.5411], ["La", 0.8135, 0.9237, 0.3842], ["O", 0.1522, 0.2181, 0.341], ["O", 0.3636, 0.0497, 0.9593], ["O", 0.9805, 0.2172, 0.6511], ["Sc", 0.985, 0.1501, 0.3038], ["O", 0.3845, 0.2369, 0.4768], ["O", 0.1451, 0.6636, 0.3259], ["Sc", 0.8336, 0.633, 0.4639], ["O", 0.3883, 0.9915, 0.726], ["O", 0.326, 0.4396, 0.2226], ["O", 0.1081, 0.4873, 0.1212], ["O", 0.8756, 0.7427, 0.2975], ["Sc", 0.2397, 0.0167, 0.8238], ["O", 0.4752, 0.2361, 0.1574], ["O", 0.6422, 0.3065, 0.3063], ["La", 0.3379, 0.1527, 0.2937], ["O", 0.9414, 0.3206, 0.2553], ["O", 0.0253, 0.019, 0.4242], ["Sc", 0.2063, 0.3505, 0.8321], ["O", 0.286, 0.3991, 0.6829], ["O", 0.7195, 0.7736, 0.8861], ["O", 0.6147, 0.9936, 0.7523], ["Sc", 0.736, 0.6329, 0.2224], ["O", 0.8672, 0.8458, 0.0567], ["O", 0.5005, 0.7196, 0.6482], ["Sc", 0.4959, 0.9611, 0.8811], ["O", 0.0323, 0.3211, 0.8616]]}, "structure_after_r2scan": {"lattice_angstrom": [[11.239, 0.166, 0.297], [0.166, 11.268, 0.153], [0.297, 0.153, 11.517]], "sites_fractional": [["La", 0.5235, 0.0837, 0.5758], ["O", 0.9892, 0.5558, 0.5214], ["O", 0.5977, 0.9484, 0.4567], ["Sc", 0.6781, 0.3872, 0.6207], ["La", 0.315, 0.834, 0.6142], ["Sc", 0.5473, 0.6182, 0.5031], ["Sc", 0.5164, 0.4101, 0.2339], ["Sc", 0.3263, 0.5982, 0.3176], ["O", 0.7676, 0.336, 0.0346], ["O", 0.2191, 0.6483, 0.6768], ["O", 0.0506, 0.7311, 0.9936], ["Sc", 0.6543, 0.9026, 0.0589], ["O", 0.1127, 0.8046, 0.5329], ["Sc", 0.4419, 0.207, 0.9883], ["O", 0.6081, 0.5313, 0.141], ["Sc", 0.8696, 0.7035, 0.9349], ["Sc", 0.9814, 0.8913, 0.6379], ["O", 0.8863, 0.0484, 0.7011], ["La", 0.9448, 0.4376, 0.6998], ["Sc", 0.018, 0.694, 0.1685], ["O", 0.4755, 0.4992, 0.3868], ["O", 0.6787, 0.2016, 0.6208], ["Sc", 0.2755, 0.4825, 0.0498], ["O", 0.4951, 0.8366, 0.9851], ["Sc", 0.9579, 0.9722, 0.042], ["La", 0.0844, 0.4365, 0.3274], ["O", 0.7598, 0.3681, 0.7643], ["O", 0.5935, 0.0638, 0.9772], ["Sc", 0.0103, 0.1358, 0.8135], ["La", 0.7163, 0.1757, 0.1514], ["La", 0.2648, 0.8718, 0.0553], ["O", 0.0978, 0.0135, 0.9367], ["Sc", 0.8615, 0.1694, 0.5645], ["O", 0.3678, 0.7077, 0.1737], ["La", 0.1538, 0.8868, 0.3536], ["La", 0.18, 0.1439, 0.5604], ["O", 0.2885, 0.3173, 0.9886], ["La", 0.4943, 0.8574, 0.3127], ["O", 0.262, 0.8161, 0.847], ["O", 0.6477, 0.9863, 0.2126], ["La", 0.3847, 0.5562, 0.7683], ["O", 0.3237, 0.9719, 0.2209], ["O", 0.8227, 0.1581, 0.3934], ["O", 0.831, 0.3542, 0.5269], ["O", 0.6218, 0.7616, 0.1629], ["Sc", 0.1422, 0.6309, 0.5209], ["Sc", 0.7984, 0.348, 0.3579], ["O", 0.7183, 0.5785, 0.5873], ["O", 0.1956, 0.5246, 0.8909], ["O", 0.5108, 0.4618, 0.6123], ["O", 0.9628, 0.7658, 0.772], ["O", 0.5456, 0.2931, 0.8779], ["Sc", 0.1266, 0.7007, 0.8371], ["O", 0.2373, 0.4857, 0.4528], ["O", 0.6594, 0.7034, 0.3894], ["Sc", 0.3739, 0.3974, 0.5256], ["La", 0.7181, 0.15, 0.8274], ["O", 0.1311, 0.9775, 0.6836], ["O", 0.831, 0.5195, 0.3338], ["O", 0.8948, 0.5326, 0.8763], ["O", 0.0824, 0.87, 0.1665], ["O", 0.4324, 0.5488, 0.9676], ["O", 0.3824, 0.7197, 0.4366], ["O", 0.8685, 0.6159, 0.098], ["O", 0.3096, 0.9921, 0.4597], ["O", 0.9053, 0.0506, 0.194], ["Sc", 0.5088, 0.673, 0.0642], ["O", 0.1971, 0.1746, 0.7678], ["La", 0.9575, 0.4161, 0.0314], ["La", 0.6931, 0.7723, 0.7022], ["O", 0.8808, 0.1133, 0.9452], ["La", 0.6644, 0.4645, 0.9275], ["O", 0.8411, 0.8137, 0.5457], ["La", 0.7933, 0.9256, 0.3655], ["O", 0.1494, 0.2201, 0.3419], ["O", 0.3527, 0.0519, 0.9481], ["O", 0.0047, 0.2394, 0.6367], ["Sc", 0.984, 0.1462, 0.3071], ["O", 0.3853, 0.2299, 0.4783], ["O", 0.1468, 0.665, 0.3294], ["Sc", 0.8375, 0.6446, 0.461], ["O", 0.3921, 0.9953, 0.715], ["O", 0.3319, 0.4467, 0.2154], ["O", 0.1038, 0.5178, 0.1418], ["O", 0.8836, 0.7485, 0.2955], ["Sc", 0.2359, 0.0103, 0.8203], ["O", 0.4872, 0.2445, 0.15], ["O", 0.6461, 0.31, 0.2995], ["La", 0.3436, 0.1601, 0.2895], ["O", 0.9388, 0.3109, 0.2425], ["O", 0.0117, 0.03, 0.4524], ["Sc", 0.2069, 0.3344, 0.8352], ["O", 0.2884, 0.3925, 0.6858], ["O", 0.6908, 0.682, 0.8896], ["O", 0.6283, 0.9703, 0.748], ["Sc", 0.7396, 0.6358, 0.2256], ["O", 0.8219, 0.8686, 0.009], ["O", 0.4974, 0.7122, 0.6545], ["Sc", 0.4903, 0.963, 0.8644], ["O", 0.0298, 0.3153, 0.8607]]}, "run_times": ["r²SCAN and HSE06 on the channel's crystal in our DFT code (8 atoms): 8 s on 16 vCPUs (Intel Xeon).", "melt, quench and vibrations of the glass with PET-MAD, 6 runs (100 atoms): 1,692 to 2,012 s each on 4 vCPUs (AMD EPYC).", "r²SCAN relaxation of the glass in our DFT code, 6 runs (100 atoms): 200 to 399 s each on 16 vCPUs (AMD EPYC, Intel Xeon).", "levels of the glass in our DFT code, once with HSE06 and twice with dielectric-dependent PBE0, 6 runs (100 atoms): 235 to 506 s each on 16 vCPUs (AMD EPYC, Intel Xeon).", "melt and quench of the insulator on the channel with PET-MAD, 10 runs (275 atoms): 928 to 2,354 s each on 16 vCPUs (AMD EPYC, Intel Xeon).", "r²SCAN relaxation of the stack in our DFT code, 10 runs (371 atoms): 235 to 701 s each on 16 vCPUs (AMD EPYC, Intel Xeon)."]}